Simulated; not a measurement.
{"formula": "CuAlSe2", "space_group": "I-42d", "property": "point defect", "of": {"defect": "Se vacancy"}, "method": {"name": "DD-RSH-CAM supercell at one k-point, with the atoms held where r²SCAN left them after a search in PBEsol, and corrected for its size", "program": "VASP 6.6.1, with our DFT code for the band gap and the permittivities, and pydefect 0.10.1 for the correction", "known_error": "Seven anion vacancies' levels were 0.2 eV from measured ones on average."}, "notes": ["Charges from +2 to −4 were calculated, in a supercell of 48 atoms whose images lie 10.4 Å apart. There, at one k-point, VASP relaxed 21 defect structures with PBEsol, and then, with r²SCAN, the best at each charge that the defect held. A relaxation stops, often at its first step in the second functional, once it is predicted to gain under 4 meV more in the first or 8 meV in the second, and that gain is counted. One that runs out of steps may have up to 50 meV left. The size correction (after Kumagai and Oba) uses a static permittivity of 8.8 to 9.0 by axis.", "Only the nearest neighbours are listed, so longer bonds may be left out.", "The remaining notes are on the crystal's structure and ground state.", "r²SCAN puts Cu's and Ag's filled d levels too high, so such a compound's gap is typically 0.6 to 1.1 eV too narrow, and can close."], "caution": "Some of these results are doubtful; see the notes after them.", "structure": {"cell": {"a": 5.595, "c": 11.046}, "sites": [["Cu", "4a", 0, 0, 0], ["Al", "4b", 0, 0, 0.5], ["Se", "8d", 0.2526, 0.25, 0.125]], "relaxed_in": "r²SCAN", "starting_structure": "a measured one from the Crystallography Open Database"}, "values": {"host_band_gap_eV": 3.04, "stable_charges": [2, 0, -1, -2], "transition_levels": [{"charges": "+2/0", "above_valence_band_eV": 0.94, "below_conduction_band_eV": 2.1}, {"charges": "0/-1", "above_valence_band_eV": 1.99, "below_conduction_band_eV": 1.05}, {"charges": "-1/-2", "above_valence_band_eV": 2.72, "below_conduction_band_eV": 0.32}]}, "ground_state": {"method": "r²SCAN", "program": "our DFT code", "energy_above_hull_meV_per_atom": 0, "magnetic_order": "none"}, "notes_on_the_results": {"notes": ["VASP then ran DD-RSH-CAM on six of the defect's structures and on the perfect cell, with the atoms held. Those are the states that were stable in r²SCAN or might become so, and the hybrid hasn't tested any other charge. The valence-band top is the perfect cell's highest level, moved by r²SCAN's step from its k-point to the true top, and the gap of 3.0 eV is DD-RSH-CAM's by our DFT code. DD-RSH-CAM's share of exact exchange falls from 100% at short range to 14% at long range, which is the inverse of the crystal's electronic permittivity, and is half way between at 0.4 Å. In our tests DD-RSH-CAM gives Cu₂O its measured gap, but makes those of CuCl, CuBr and CuI 0.5 to 0.8 eV too wide.", "As the Fermi level rises through the gap, the defect's charge goes from +2 to 0, then −1, then −2. (+2/0) lies 0.94 eV above the valence-band top and 2.10 eV below the conduction-band bottom. It takes more than one electron at once (negative U), and there the charge +1 lies 0.87 eV higher. (0/−1) lies 1.99 eV above the valence-band top and 1.05 eV below the conduction-band bottom. (−1/−2) lies 2.72 eV above the valence-band top and 0.32 eV below the conduction-band bottom.", "Counting from the valence-band top, the study from r²SCAN's energies, in HSE06's gap of 2.3 eV, has (+2/0) at 0.47 eV; (0/−1) at 1.59 eV; (−1/−2) at 2.12 eV. That puts (+2/0) 1.81 eV, (0/−1) 0.69 eV and (−1/−2) 0.16 eV below HSE06's conduction-band bottom.", "At a charge of +2, one Al atom nearby moves 1.1 Å away from the site, and then has 3 Se at 2.33 to 2.37 Å and 1 Cu at 2.76 Å, while one other Al atom moves 1.1 Å away from the site. At a charge of 0, one Cu atom nearby moves 1.0 Å towards the site, and then has 1 Cu at 2.45 Å, 3 Se at 2.70 to 2.84 Å and 2 Al at 2.74 to 2.82 Å, while one other Cu atom moves 1.0 Å towards the site. At a charge of −1, with one unpaired electron and 72% of the atoms' spin on two Al, two Cu and two Se, one Cu atom nearby moves 1.2 Å towards the site, and then has 1 Cu at 2.40 Å, 2 Al at 2.53 to 2.80 Å and 2 Se at 2.68 to 2.79 Å, while one other Cu atom moves 1.2 Å towards the site. At a charge of −2, one Cu atom nearby moves 1.7 Å towards the site, and then has 2 Al at 2.31 to 2.47 Å and 1 Cu at 2.42 Å, while one other Cu atom moves 1.1 Å.", "At a charge of 0, DD-RSH-CAM leaves a force of 0.7 eV/Å, net of any in the perfect cell, on an atom, so that state might gain up to some tenths of an eV by relaxing."]}, "run_times": {"this_property": ["Our DFT code, r²SCAN DFPT permittivity and Born charges with their ground state (8 atoms, 5×5×5 k-mesh, 6×6×6 k-mesh for the field's response in a reduced basis): 66 s on 16 vCPUs (AMD EPYC).", "Our DFT code, RPA@r²SCAN dielectric matrix at one q-point with its ground state (8 atoms, 4 k-points, 721 empty bands, 150 eV screening cutoff): 11 s on 16 vCPUs (AMD EPYC).", "Our DFT code, DD-RSH-CAM single point (8 atoms, 75 k-points): 20 s on 16 vCPUs (AMD EPYC).", "Our DFT code, DD-RSH-CAM's screened stand-in single point with band energies (8 atoms, 75 k-points, bands at 1 k-point): 27 s on 16 vCPUs (AMD EPYC).", "Our DFT code, r²SCAN single point (8 atoms, 75 k-points): 9 s on 4 vCPUs (Intel Xeon).", "Our DFT code, HSE06 single point with band energies (8 atoms, 75 k-points, bands at 1 k-point): 74 s on 16 vCPUs (Intel Xeon).", "Our DFT code, r²SCAN single point with band energies (8 atoms, 147 k-points, bands at 4 k-points): 14 s on 4 vCPUs (Intel Xeon).", "Our DFT code, r²SCAN DFPT Γ-point phonons, permittivity and Born charges with their ground state (8 atoms, 5×5×5 k-mesh, 6×6×6 k-mesh for the field's response in a reduced basis): 4.8 min on 16 vCPUs (Intel Xeon).", "pydefect, finite-size charge corrections, 28 runs: 1 to 3 s each on 4 vCPUs, summing to 57 s.", "Its runs, timed or not, include those on the perfect crystal, and the semilocal search for the defect's structures."]}}